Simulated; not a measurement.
{"formula": "Sc4RuIr", "space_group": "P4/mmm", "property": "magnetic moments under pressure", "method": {"name": "r²SCAN, from cells of slightly less and more volume with the shape and atoms relaxed, at 0 K", "program": "dft", "known_error": "In our tests of r²SCAN on three strongly magnetic metals, the net moment's fall with pressure was within 12% of the measured one in two of them, but three times too small in YFe₂, and in 29 crystals whose d ln m/d ln V was 1 or more, another meta-GGA found no magnetic order in half, and typically differed by a factor of two in the rest."}, "notes": ["The values leave out spin–orbit coupling."], "caution": "The crystal's structure or ground state is in some doubt; see the notes after the results.", "values": {"log_moment_slope_with_log_volume": null, "hydrostatic_bulk_modulus_GPa": 77.0}, "structure": {"cell": {"a": 3.191, "c": 11.944}, "sites": [["Sc", "2g", 0, 0, 0.366], ["Sc", "2h", 0.5, 0.5, 0.1283], ["Ru", "1a", 0, 0, 0], ["Ir", "1d", 0.5, 0.5, 0.5]], "relaxed_in": "r²SCAN", "starting_structure": "a calculated one from the Alexandria database"}, "ground_state": {"method": "r²SCAN", "program": "dft", "energy_above_hull_meV_per_atom": 80, "magnetic_order": "ferromagnetic", "kind_of_order_is_decided_in_this_method": false}, "notes_on_the_results": {"notes": ["With 2% less and more volume (steps of 0.02 in ln V), and the shape and atoms relaxed, in the same magnetic order, the pressure changes by +1.61 and −1.48 GPa, which is a bulk modulus of 77.0 GPa. Each 1% of volume changes a by 0.22% and c by 0.56%.", "The moments are too weak for a slope, at 0.033 μB per atom. From the squeezed cell to the stretched one, the integral of the spin density's size is 0.035, 0.033 and 0.028 μB per atom.", "The remaining notes are on the crystal's structure and ground state.", "DFT often gives a metal weak moments that the real one lacks, so this one's may not be real."]}, "run_times": {"this_property": ["r²SCAN relaxation in a fixed cell, 8 runs (6 atoms, 726 k-points, spin-polarised): from 16 s (3 steps) to 48 s (4 steps) on 16 vCPUs, summing to 4.0 min."]}}